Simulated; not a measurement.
{"formula": "Mn8O21", "space_group": "P-1", "property": "band gap", "method": {"name": "HSE06, without phonons or spin–orbit coupling", "program": "dft", "known_error": "In our tests on 44 magnetic insulators of 3d metals, HSE06 missed the measured gap, mostly an edge of absorption, by 0.7 eV on average, and was usually too wide."}, "notes": ["Whether the gap is direct is judged in the zone of the magnetic cell, which is twice as large as the crystal's primitive cell and folds its bands.", "HSE06 can hold up moments and open a false gap in a compound that is really a metal, as many with one d electron or a mixed valence are.", "The remaining notes are on the crystal's structure and ground state.", "r²SCAN+U can choose the wrong magnetic order, or give one to a crystal that really has none."], "caution": "The crystal's structure or ground state is in some doubt; see the notes after the results.", "values": {"band_gap_eV": 1.49, "gap_type": "indirect", "least_direct_gap_eV": 1.53, "sizes_of_the_largest_moments_within_atomic_spheres_μB": {"Mn": 2.71, "O": 0.16}}, "structure": {"cell": {"a": 5.181, "b": 6.41, "c": 12.038, "alpha": 74.06, "beta": 86.98, "gamma": 79.98}, "sites": [["Mn", "2i", 0.2105, 0.6357, 0.7416], ["Mn", "2i", 0.1859, 0.7708, 0.3849], ["Mn", "2i", 0.226, 0.8005, 0.9623], ["Mn", "2i", 0.3176, 0.2186, 0.4393], ["O", "1a", 0, 0, 0], ["O", "2i", -0.0113, 0.2654, 0.377], ["O", "2i", 0.0748, 0.7807, 0.8403], ["O", "2i", 0.1267, 0.1628, 0.5921], ["O", "2i", 0.2418, 0.3808, 0.7921], ["O", "2i", 0.2588, 0.8215, 0.2551], ["O", "2i", 0.2465, 0.5765, 0.0574], ["O", "2i", 0.2894, 0.5051, 0.4498], ["O", "2i", 0.3693, 0.8987, 0.4565], ["O", "2i", 0.5024, 0.7317, 0.6981], ["O", "2i", 0.4918, 0.8815, 0.9231]], "relaxed_in": "r²SCAN+U (U = 1.7 eV on Mn)", "starting_structure": "a guess, made by putting other elements into another crystal's structure, and relaxing or resizing it with learned potentials"}, "ground_state": {"method": "r²SCAN+U", "program": "dft", "energy_above_hull_meV_per_atom": 421, "band_gap_eV": 0.39, "magnetic_order": "antiferromagnetic"}, "notes_on_the_results": {"notes": ["The remaining notes are on the crystal's structure and ground state.", "The crystal's relaxation moved far from the starting structure."]}, "run_times": {"this_property": ["HSE06 single point with band energies (58 atoms, 8 k-points, bands at 4 k-points, spin-polarised): 98 s on 32 vCPUs (AMD EPYC)."]}}